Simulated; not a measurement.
{"formula": "UNpIr6", "space_group": "P4/mmm", "property": "plasma frequency and Fermi velocity", "method": {"name": "r²SCAN", "program": "The DFT code and BoltzTraP2 26.3.1", "known_error": "In our tests on 28 metals, its plasma frequencies missed the measured ones by 13% in the median and were mostly too high, most of all in the magnets Fe and FeSn, at 1.7 and 2.6 times the measured."}, "notes": ["BoltzTraP2 interpolated the bands from 6624 irreducible k-points. The sums over the Fermi surface are at 300 K, without spin–orbit coupling. The plasma frequency is Drude's, unscreened. All electrons are taken to have one mean free path λ, which isn't calculated. Correlations that make electrons heavier are left out.", "In reality an actinide's 5f bands are much changed by spin–orbit coupling and by correlation, which are left out, so these figures are only a rough guide wherever those bands reach the Fermi level.", "These are the figures of the magnetic order that is given, and can change much with that order.", "The remaining notes are on the crystal's structure and ground state.", "A partly filled 5f shell has several states in r²SCAN, and a calculation can end in one that is up to 0.1 eV per atom above the lowest, with another gap and another ranking of the magnetic orders. In our tests, r²SCAN's volumes for metals with moments on uranium, plutonium or americium ran from 6% too small to 15% too large.", "The ground state's moments on neptunium are the spins alone, without the orbital moments that spin–orbit coupling brings. The real moments on neptunium, and their order, may be quite different, and in many such metals they vanish.", "DFT can miss strong correlation in the 5f bands of uranium and neptunium, so the real states at the Fermi level may be quite different.", "r²SCAN can give a metal moments that are too large, or that the real one lacks, and can choose the wrong order."], "values": {"plasma_frequency_eV": 4.34, "rms_fermi_velocity_1e5_m_per_s": 4.67, "resistivity_times_mean_free_path_1e-16_ohm_m2": 13.1, "lowest_plasma_frequency_eV": 4.05, "highest_plasma_frequency_eV": 4.48, "resistivity_times_mean_free_path_along_best_axis_1e-16_ohm_m2": 12.1, "resistivity_times_mean_free_path_along_worst_axis_1e-16_ohm_m2": 15.6}, "structure": {"cell": {"a": 4.036, "c": 8.096}, "sites": [["U", "1a", 0, 0, 0], ["Np", "1b", 0, 0, 0.5], ["Ir", "1c", 0.5, 0.5, 0], ["Ir", "1d", 0.5, 0.5, 0.5], ["Ir", "4i", 0, 0.5, 0.2412]], "relaxed_in": "r²SCAN", "starting_structure": "a calculated one from the Alexandria database"}, "ground_state": {"method": "r²SCAN", "program": "dft", "energy_above_hull_meV_per_atom": 0, "magnetic_order": "antiferromagnetic"}, "notes_on_the_results": {"notes": ["The plasma frequency is 4.48 eV in the ab plane and 4.05 along c, with a root mean square of 4.34. On their own k-mesh, these sums have 0.54 states per eV and atom at the Fermi level.", "The resistivity times λ is 12.1 × 10⁻¹⁶ Ω m² in the ab plane and 15.6 along c, with a harmonic mean of 13.1."]}, "run_times": {"this_property": ["r²SCAN single point with band energies, 67 runs (16 atoms, 360 k-points, spin-polarised): from 55 s (bands at 61 k-points) to 2.7 min (bands at 368 k-points) on 16 vCPUs (AMD EPYC), summing to 2.0 h.", "BoltzTraP2, band interpolation and Boltzmann transport, 5 runs (16 atoms, 22 bands): from 5 s (61 irreducible k-points) to 34 s (2,401 irreducible k-points) on 4 vCPUs, summing to 59 s.", "BoltzTraP2, band interpolation and Boltzmann transport (16 atoms, 22 bands, 6,624 irreducible k-points): 2.8 min on 32 vCPUs (Intel Xeon).", "Together these used 34 vCPU-hours."]}}